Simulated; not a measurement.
{"series": "on α-cristobalite SiO₂(101) with 4.9 single silanols per nm²: first InCl₃ monomer binds at O–H and loses Cl as HCl; and in this step HY replaces the grafted group's Cl with Y, releasing HCl", "what_changes": "the molecule HY", "about": "These values are gathered from the members' own records, and the series may have further members that aren't given here. A pair of members is compared in the methods that have both. The methods disagree on it if two put it in opposite orders, each by more than any stated margin, and it's otherwise too close to tell if one is within that margin. Signs are counted likewise. A percentage is null where the mean size is within the margin. Agreement between methods doesn't show that they're right.", "quantities": [{"quantity": "the barrier from the lowest earlier minimum on the surface to the saddle, in eV", "methods_and_checks": ["Plane-wave PAW DFT on slabs in VASP 6.6.1, with no zero-point terms. A learned potential proposed the structures, r²SCAN+rVV10 converged them, and any other method is a single point on those. This sort of step missed our check against measurements. Against 4 measured apparent activation energies, of silanes with silica's OH and of water with Al–CH₃, with zero-point terms added, r²SCAN+rVV10 was off by 0.27 eV on average (31% of their mean size), and too low in 2. On the same structures the error was 0.26 eV (30%) in HSE06-D3(BJ), 0.28 eV (33%) in rev-vdW-DF2, 0.48 eV (56%) in RPBE. Of 5 differences over 0.3 eV between those cases, r²SCAN+rVV10 had the right sign in 3, and was off by 0.45 eV (55%) on average. One reference was measured in supercritical CO₂, and one is our slope through two measured rates. No barrier of a metal precursor, or on a nitride, was checked. As a rough test of energies, one molecule's ligand exchanges in r²SCAN+rVV10 released this share of a whole cycle's measured heat, which includes the film's condensation: 72% for Al₂O₃. These checks, and any counts of repeated searches, are from calculations in our DFT code, another code. On our DFT code's structures for 81 cases, VASP's barriers and energies differed from that code's by a mean 0.016 eV in r²SCAN+rVV10 (1.4% of their mean size), by 0.009 eV or less in HSE06-D3(BJ) and RPBE (under 1%), and by 0.031 eV in rev-vdW-DF2 (3%). In the 38 quickest of 64 cases that were repeated whole, r²SCAN+rVV10's values differed by a median 0.013 eV (1%). But three of those searches ended with another path or site, and had values up to fourfold, or 1.5 eV, apart. RPBE has no dispersion term, so can put a state that dispersion binds, as it does a large adsorbed molecule, far too high. The methods' agreement is therefore also counted without it."], "members": [{"member": "H₂O", "r²SCAN+rVV10": 1.34, "HSE06-D3(BJ)": 1.43, "rev-vdW-DF2": 1.27, "RPBE": 1.37}, {"member": "NH₃", "r²SCAN+rVV10": 1.52, "HSE06-D3(BJ)": 1.49, "rev-vdW-DF2": 1.36, "RPBE": 1.47}], "agreement": {"margin": 0.03, "all methods but RPBE": {"on_each_member's_sign": {"agree": 2, "disagree": 0}, "on_each_pair's_order": {"agree": 1, "disagree": 0}}, "all methods": {"on_each_member's_sign": {"agree": 2, "disagree": 0}, "on_each_pair's_order": {"agree": 1, "disagree": 0}}, "HSE06-D3(BJ) against r²SCAN+rVV10": {"on_each_member's_sign": {"agree": 2, "disagree": 0}, "on_each_pair's_order": {"agree": 1, "disagree": 0}, "mean_difference": 0.03, "mean_absolute_difference_as_percent_of_the_mean_size": 4.2, "mean_absolute_difference_in_changes_between_members_as_percent_of_their_mean_size": 66.7}, "rev-vdW-DF2 against r²SCAN+rVV10": {"on_each_member's_sign": {"agree": 2, "disagree": 0}, "on_each_pair's_order": {"agree": 1, "disagree": 0}, "mean_difference": -0.115, "mean_absolute_difference_as_percent_of_the_mean_size": 8.0, "mean_absolute_difference_in_changes_between_members_as_percent_of_their_mean_size": 50.0}, "RPBE against r²SCAN+rVV10": {"on_each_member's_sign": {"agree": 2, "disagree": 0}, "on_each_pair's_order": {"agree": 1, "disagree": 0}, "mean_difference": -0.01, "mean_absolute_difference_as_percent_of_the_mean_size": 2.8, "mean_absolute_difference_in_changes_between_members_as_percent_of_their_mean_size": 44.4}}}, {"quantity": "the largest rise on the whole way from the reactants to the products, any desorption included, in eV", "methods_and_checks": ["Plane-wave PAW DFT on slabs in VASP 6.6.1, with no zero-point terms. A learned potential proposed the structures, r²SCAN+rVV10 converged them, and any other method is a single point on those. This sort of step missed our check against measurements. Against 4 measured apparent activation energies, of silanes with silica's OH and of water with Al–CH₃, with zero-point terms added, r²SCAN+rVV10 was off by 0.27 eV on average (31% of their mean size), and too low in 2. On the same structures the error was 0.26 eV (30%) in HSE06-D3(BJ), 0.28 eV (33%) in rev-vdW-DF2, 0.48 eV (56%) in RPBE. Of 5 differences over 0.3 eV between those cases, r²SCAN+rVV10 had the right sign in 3, and was off by 0.45 eV (55%) on average. One reference was measured in supercritical CO₂, and one is our slope through two measured rates. No barrier of a metal precursor, or on a nitride, was checked. As a rough test of energies, one molecule's ligand exchanges in r²SCAN+rVV10 released this share of a whole cycle's measured heat, which includes the film's condensation: 72% for Al₂O₃. These checks, and any counts of repeated searches, are from calculations in our DFT code, another code. On our DFT code's structures for 81 cases, VASP's barriers and energies differed from that code's by a mean 0.016 eV in r²SCAN+rVV10 (1.4% of their mean size), by 0.009 eV or less in HSE06-D3(BJ) and RPBE (under 1%), and by 0.031 eV in rev-vdW-DF2 (3%). In the 38 quickest of 64 cases that were repeated whole, r²SCAN+rVV10's values differed by a median 0.013 eV (1%). But three of those searches ended with another path or site, and had values up to fourfold, or 1.5 eV, apart. RPBE has no dispersion term, so can put a state that dispersion binds, as it does a large adsorbed molecule, far too high. The methods' agreement is therefore also counted without it."], "members": [{"member": "H₂O", "r²SCAN+rVV10": 1.75, "HSE06-D3(BJ)": 1.78, "rev-vdW-DF2": 1.63, "RPBE": 1.37}, {"member": "NH₃", "r²SCAN+rVV10": 2.03, "HSE06-D3(BJ)": 1.99, "rev-vdW-DF2": 1.82, "RPBE": 1.62}], "agreement": {"margin": 0.03, "all methods but RPBE": {"on_each_member's_sign": {"agree": 2, "disagree": 0}, "on_each_pair's_order": {"agree": 1, "disagree": 0}}, "all methods": {"on_each_member's_sign": {"agree": 2, "disagree": 0}, "on_each_pair's_order": {"agree": 1, "disagree": 0}}, "HSE06-D3(BJ) against r²SCAN+rVV10": {"on_each_member's_sign": {"agree": 2, "disagree": 0}, "on_each_pair's_order": {"agree": 1, "disagree": 0}, "mean_difference": -0.005, "mean_absolute_difference_as_percent_of_the_mean_size": 1.9, "mean_absolute_difference_in_changes_between_members_as_percent_of_their_mean_size": 25.0}, "rev-vdW-DF2 against r²SCAN+rVV10": {"on_each_member's_sign": {"agree": 2, "disagree": 0}, "on_each_pair's_order": {"agree": 1, "disagree": 0}, "mean_difference": -0.165, "mean_absolute_difference_as_percent_of_the_mean_size": 8.7, "mean_absolute_difference_in_changes_between_members_as_percent_of_their_mean_size": 32.1}, "RPBE against r²SCAN+rVV10": {"on_each_member's_sign": {"agree": 2, "disagree": 0}, "on_each_pair's_order": {"agree": 1, "disagree": 0}, "mean_difference": -0.395, "mean_absolute_difference_as_percent_of_the_mean_size": 20.9, "mean_absolute_difference_in_changes_between_members_as_percent_of_their_mean_size": 10.7}}}, {"quantity": "the saddle's energy from the gas, in eV", "methods_and_checks": ["Plane-wave PAW DFT on slabs in VASP 6.6.1, with no zero-point terms. A learned potential proposed the structures, r²SCAN+rVV10 converged them, and any other method is a single point on those. This sort of step missed our check against measurements. Against 4 measured apparent activation energies, of silanes with silica's OH and of water with Al–CH₃, with zero-point terms added, r²SCAN+rVV10 was off by 0.27 eV on average (31% of their mean size), and too low in 2. On the same structures the error was 0.26 eV (30%) in HSE06-D3(BJ), 0.28 eV (33%) in rev-vdW-DF2, 0.48 eV (56%) in RPBE. Of 5 differences over 0.3 eV between those cases, r²SCAN+rVV10 had the right sign in 3, and was off by 0.45 eV (55%) on average. One reference was measured in supercritical CO₂, and one is our slope through two measured rates. No barrier of a metal precursor, or on a nitride, was checked. As a rough test of energies, one molecule's ligand exchanges in r²SCAN+rVV10 released this share of a whole cycle's measured heat, which includes the film's condensation: 72% for Al₂O₃. These checks, and any counts of repeated searches, are from calculations in our DFT code, another code. On our DFT code's structures for 81 cases, VASP's barriers and energies differed from that code's by a mean 0.016 eV in r²SCAN+rVV10 (1.4% of their mean size), by 0.009 eV or less in HSE06-D3(BJ) and RPBE (under 1%), and by 0.031 eV in rev-vdW-DF2 (3%). In the 38 quickest of 64 cases that were repeated whole, r²SCAN+rVV10's values differed by a median 0.013 eV (1%). But three of those searches ended with another path or site, and had values up to fourfold, or 1.5 eV, apart. RPBE has no dispersion term, so can put a state that dispersion binds, as it does a large adsorbed molecule, far too high. The methods' agreement is therefore also counted without it."], "members": [{"member": "H₂O", "r²SCAN+rVV10": 0.38, "HSE06-D3(BJ)": 0.52, "rev-vdW-DF2": 0.39, "RPBE": 0.89}, {"member": "NH₃", "r²SCAN+rVV10": 0.4, "HSE06-D3(BJ)": 0.43, "rev-vdW-DF2": 0.34, "RPBE": 0.76}], "agreement": {"margin": 0.03, "all methods but RPBE": {"on_each_member's_sign": {"agree": 2, "disagree": 0}, "on_each_pair's_order": {"agree": 0, "disagree": 0, "too_close_to_tell": 1}}, "all methods": {"on_each_member's_sign": {"agree": 2, "disagree": 0}, "on_each_pair's_order": {"agree": 0, "disagree": 0, "too_close_to_tell": 1}}, "HSE06-D3(BJ) against r²SCAN+rVV10": {"on_each_member's_sign": {"agree": 2, "disagree": 0}, "on_each_pair's_order": {"agree": 0, "disagree": 0, "too_close_to_tell": 1}, "mean_difference": 0.085, "mean_absolute_difference_as_percent_of_the_mean_size": 21.8, "mean_absolute_difference_in_changes_between_members_as_percent_of_their_mean_size": null}, "rev-vdW-DF2 against r²SCAN+rVV10": {"on_each_member's_sign": {"agree": 2, "disagree": 0}, "on_each_pair's_order": {"agree": 0, "disagree": 0, "too_close_to_tell": 1}, "mean_difference": -0.025, "mean_absolute_difference_as_percent_of_the_mean_size": 9.0, "mean_absolute_difference_in_changes_between_members_as_percent_of_their_mean_size": null}, "RPBE against r²SCAN+rVV10": {"on_each_member's_sign": {"agree": 2, "disagree": 0}, "on_each_pair's_order": {"agree": 0, "disagree": 0, "too_close_to_tell": 1}, "mean_difference": 0.435, "mean_absolute_difference_as_percent_of_the_mean_size": 111.5, "mean_absolute_difference_in_changes_between_members_as_percent_of_their_mean_size": null}}}, {"quantity": "the adsorption energy, in eV", "methods_and_checks": ["Plane-wave PAW DFT on slabs in VASP 6.6.1, with no zero-point terms. A learned potential proposed the structures, r²SCAN+rVV10 converged them, and any other method is a single point on those. This sort of step missed our check against measurements. Against 4 measured apparent activation energies, of silanes with silica's OH and of water with Al–CH₃, with zero-point terms added, r²SCAN+rVV10 was off by 0.27 eV on average (31% of their mean size), and too low in 2. On the same structures the error was 0.26 eV (30%) in HSE06-D3(BJ), 0.28 eV (33%) in rev-vdW-DF2, 0.48 eV (56%) in RPBE. Of 5 differences over 0.3 eV between those cases, r²SCAN+rVV10 had the right sign in 3, and was off by 0.45 eV (55%) on average. One reference was measured in supercritical CO₂, and one is our slope through two measured rates. No barrier of a metal precursor, or on a nitride, was checked. As a rough test of energies, one molecule's ligand exchanges in r²SCAN+rVV10 released this share of a whole cycle's measured heat, which includes the film's condensation: 72% for Al₂O₃. These checks, and any counts of repeated searches, are from calculations in our DFT code, another code. On our DFT code's structures for 81 cases, VASP's barriers and energies differed from that code's by a mean 0.016 eV in r²SCAN+rVV10 (1.4% of their mean size), by 0.009 eV or less in HSE06-D3(BJ) and RPBE (under 1%), and by 0.031 eV in rev-vdW-DF2 (3%). In the 38 quickest of 64 cases that were repeated whole, r²SCAN+rVV10's values differed by a median 0.013 eV (1%). But three of those searches ended with another path or site, and had values up to fourfold, or 1.5 eV, apart. RPBE has no dispersion term, so can put a state that dispersion binds, as it does a large adsorbed molecule, far too high. The methods' agreement is therefore also counted without it."], "members": [{"member": "H₂O", "r²SCAN+rVV10": -0.96, "HSE06-D3(BJ)": -0.91, "rev-vdW-DF2": -0.88, "RPBE": -0.48}, {"member": "NH₃", "r²SCAN+rVV10": -1.12, "HSE06-D3(BJ)": -1.06, "rev-vdW-DF2": -1.01, "RPBE": -0.71}], "agreement": {"margin": 0.03, "all methods but RPBE": {"on_each_member's_sign": {"agree": 2, "disagree": 0}, "on_each_pair's_order": {"agree": 1, "disagree": 0}}, "all methods": {"on_each_member's_sign": {"agree": 2, "disagree": 0}, "on_each_pair's_order": {"agree": 1, "disagree": 0}}, "HSE06-D3(BJ) against r²SCAN+rVV10": {"on_each_member's_sign": {"agree": 2, "disagree": 0}, "on_each_pair's_order": {"agree": 1, "disagree": 0}, "mean_difference": 0.055, "mean_absolute_difference_as_percent_of_the_mean_size": 5.3, "mean_absolute_difference_in_changes_between_members_as_percent_of_their_mean_size": 6.3}, "rev-vdW-DF2 against r²SCAN+rVV10": {"on_each_member's_sign": {"agree": 2, "disagree": 0}, "on_each_pair's_order": {"agree": 1, "disagree": 0}, "mean_difference": 0.095, "mean_absolute_difference_as_percent_of_the_mean_size": 9.1, "mean_absolute_difference_in_changes_between_members_as_percent_of_their_mean_size": 18.8}, "RPBE against r²SCAN+rVV10": {"on_each_member's_sign": {"agree": 2, "disagree": 0}, "on_each_pair's_order": {"agree": 1, "disagree": 0}, "mean_difference": 0.445, "mean_absolute_difference_as_percent_of_the_mean_size": 42.8, "mean_absolute_difference_in_changes_between_members_as_percent_of_their_mean_size": 43.7}}}, {"quantity": "the reaction energy, in eV", "methods_and_checks": ["Plane-wave PAW DFT on slabs in VASP 6.6.1, with no zero-point terms. A learned potential proposed the structures, r²SCAN+rVV10 converged them, and any other method is a single point on those. This sort of step missed our check against measurements. Against 4 measured apparent activation energies, of silanes with silica's OH and of water with Al–CH₃, with zero-point terms added, r²SCAN+rVV10 was off by 0.27 eV on average (31% of their mean size), and too low in 2. On the same structures the error was 0.26 eV (30%) in HSE06-D3(BJ), 0.28 eV (33%) in rev-vdW-DF2, 0.48 eV (56%) in RPBE. Of 5 differences over 0.3 eV between those cases, r²SCAN+rVV10 had the right sign in 3, and was off by 0.45 eV (55%) on average. One reference was measured in supercritical CO₂, and one is our slope through two measured rates. No barrier of a metal precursor, or on a nitride, was checked. As a rough test of energies, one molecule's ligand exchanges in r²SCAN+rVV10 released this share of a whole cycle's measured heat, which includes the film's condensation: 72% for Al₂O₃. These checks, and any counts of repeated searches, are from calculations in our DFT code, another code. On our DFT code's structures for 81 cases, VASP's barriers and energies differed from that code's by a mean 0.016 eV in r²SCAN+rVV10 (1.4% of their mean size), by 0.009 eV or less in HSE06-D3(BJ) and RPBE (under 1%), and by 0.031 eV in rev-vdW-DF2 (3%). In the 38 quickest of 64 cases that were repeated whole, r²SCAN+rVV10's values differed by a median 0.013 eV (1%). But three of those searches ended with another path or site, and had values up to fourfold, or 1.5 eV, apart. RPBE has no dispersion term, so can put a state that dispersion binds, as it does a large adsorbed molecule, far too high. The methods' agreement is therefore also counted without it."], "members": [{"member": "H₂O", "r²SCAN+rVV10": 0.73, "HSE06-D3(BJ)": 0.8, "rev-vdW-DF2": 0.69, "RPBE": 0.67}, {"member": "NH₃", "r²SCAN+rVV10": 0.9, "HSE06-D3(BJ)": 0.93, "rev-vdW-DF2": 0.81, "RPBE": 0.91}], "agreement": {"margin": 0.03, "all methods but RPBE": {"on_each_member's_sign": {"agree": 2, "disagree": 0}, "on_each_pair's_order": {"agree": 1, "disagree": 0}}, "all methods": {"on_each_member's_sign": {"agree": 2, "disagree": 0}, "on_each_pair's_order": {"agree": 1, "disagree": 0}}, "HSE06-D3(BJ) against r²SCAN+rVV10": {"on_each_member's_sign": {"agree": 2, "disagree": 0}, "on_each_pair's_order": {"agree": 1, "disagree": 0}, "mean_difference": 0.05, "mean_absolute_difference_as_percent_of_the_mean_size": 6.1, "mean_absolute_difference_in_changes_between_members_as_percent_of_their_mean_size": 23.5}, "rev-vdW-DF2 against r²SCAN+rVV10": {"on_each_member's_sign": {"agree": 2, "disagree": 0}, "on_each_pair's_order": {"agree": 1, "disagree": 0}, "mean_difference": -0.065, "mean_absolute_difference_as_percent_of_the_mean_size": 8.0, "mean_absolute_difference_in_changes_between_members_as_percent_of_their_mean_size": 29.4}, "RPBE against r²SCAN+rVV10": {"on_each_member's_sign": {"agree": 2, "disagree": 0}, "on_each_pair's_order": {"agree": 1, "disagree": 0}, "mean_difference": -0.025, "mean_absolute_difference_as_percent_of_the_mean_size": 4.3, "mean_absolute_difference_in_changes_between_members_as_percent_of_their_mean_size": 41.2}}}]}